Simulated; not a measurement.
{"fragment": "SiOCH(CH2N(CH3)2)(CH3)", "formula": "SiC5H12NO", "face": "NiSi(010)", "about": "Part of a network of reactions for the thermal atomic layer deposition of NiSi on itself. The slab was cut from the crystal at rev-vdW-DF2's lattice (a = 5.156, b = 3.364, c = 5.600 Å), and is 6.7 Å thick, with its lowest 40% of atoms held and Ni and Si outermost. In rev-vdW-DF2 its surface energy is 16% above that of the lowest face that was tried, (111), at chemical potentials midway between those of the film's equilibria with its two neighbouring solids. In rev-vdW-DF2's tests of this slab with Cl, CO and an adatom, a finer k-mesh than the energies' moved an energy of adsorption by up to 0.01 eV (0.9%), a wider cell (where the site was the same) by 0.05 eV (3.9%), and more held layers by 0.03 eV (2.3%), where the percentages are of those energies' mean size. Large adsorbates in the wide cell also shift the top atoms sideways, by up to 0.5 Å, which those tests don't cover. ", "method": "Plane-wave PAW DFT. rev-vdW-DF2 made the structures and vibrations, from starts that learned potentials proposed, and r²SCAN+rVV10, optB88-vdW and RPBE are single points on those structures. optB88-vdW is close kin to rev-vdW-DF2, so their agreement shows little, and RPBE has no dispersion, so it binds large fragments too weakly. A star marks what is adsorbed. Each fragment is alone in its cell on a clean face, where a film that grows is crowded and rough. Energies are electronic, with no zero-point energy unless they say so. The slab is Ni40Si40, with its lowest 32 atoms held, in a cell of 1.16 nm² by 25 Å, with a dipole correction. Its k-mesh is 2×2 shifted for structures and 3×3 shifted for energies, which are extrapolated from a Gaussian smearing of 0.2 eV. Each energy had a search for lower electronic states. rev-vdW-DF2's also tested for a magnet, and the other methods have spin only where it found one. Free molecules and solids were relaxed in rev-vdW-DF2 too, in cells and meshes of their own, and each method has one cutoff for them and the slab. Atoms count as bonded within 1.22 times the sum of their covalent radii plus 0.1 Å, and hollows of different stacking aren't told apart. Wavenumbers are with the slab held still, so by the reduced mass the stretch of a bond to one of its atoms is too low, by up to about half where that atom is much the lighter.", "search": "The learned potential PET-MAD relaxed 112 starts, which were made by docking it at random sites. It then tried 96 changes to the lowest. Another learned potential relaxed 144 more starts. DFT relaxed 5 of the proposed structures.", "known_errors": ["Against 9 binding energies of H, O and small molecules on Ru, Rh and Ir, derived from measurements, the mean absolute error was 0.33 eV (29% of the mean size) in rev-vdW-DF2, 0.49 (43%) in r²SCAN+rVV10, 0.33 (29%) in optB88-vdW and 0.29 (25%) in RPBE. In rev-vdW-DF2, all of them were too strong. RPBE's error is mostly that of NH₃ and two alkanes, which it binds too weakly or not at all. In rev-vdW-DF2, 7 differences between them of over 0.2 eV (0.61 on average) were 25% off, and 100% had the right sign. So rev-vdW-DF2 missed our pass mark (0.2 eV and 25%, with differences under 50% off and 85% right in sign). Trends between faces are barely tested. No measured case had a halogen, a precursor or a large ligand, or was on Mo or a compound.", "A random 75 early fragments were searched again, about three times as hard and from another seed. In rev-vdW-DF2 that found a state over 0.1 eV lower (3% of a mean formation energy) in 6 of them, by at most 0.8 eV. The larger ones among them had had about 50 to 65 starts on PET-MAD, where later ones have 112."], "first_starts_that_became_something_else_on_PET-MAD": {"dmap* + Si*": 9, "cyclo[CH(CH3)CH2N(CH3)2SiO]*": 6}, "formation_energy_eV": {"reaction": "5 CH4(g) + NH3(g) + H2O(g) + SiH4(g) → SiOCH(CH2N(CH3)2)(CH3)* + 8.5 H2(g)", "rev-vdW-DF2": 2.11, "r²SCAN+rVV10": 2.44, "optB88-vdW": 2.1, "RPBE": 4.83, "range": "2.73 eV, 95% of their mean size (0.34 eV without RPBE)", "signs": "agree"}, "in_rev-vdW-DF2": {"bonded": "N to 1 Si; Si to 2 Ni and 2 Si", "bonds_to_the_slab_Å": {"N10–Si(s)": [2.18], "Si20–Ni(s)": [2.24, 2.56], "Si20–Si(s)": [2.39, 2.52]}, "own_bonds_Å": {"C1–C5": 1.53, "C5–C7": 1.53, "C7–N10": 1.51, "N10–C11": 1.49, "N10–C15": 1.49, "C5–O19": 1.43, "O19–Si20": 1.66}, "bader_charge_e": 0.18, "bader_charges_e": {"C1": 0.02, "C5": 0.53, "C7": 0.24, "N10": -1.05, "C11": 0.27, "C15": 0.26, "O19": -1.36, "Si20": 0.99}, "work_function_eV": {"clean": 5.01, "with_it": 3.65}, "d_band_centre_of_the_bonded_atoms_when_clean_eV": -1.77, "largest_move_of_a_slab_atom_Å": 0.23, "wavenumbers_cm-1": "52 79 84 99 129 183 206 216 224 241 247 267 311 315 327 345 425 459 472 529 674 777 870 887 937 964 994 1061 1071 1083 1121 1157 1159 1208 1276 1302 1351 1352 1364 1379 1399 1414 1418 1422 1435 1438 1446 1447 2899 2903 2911 2915 2945 2958 2975 2978 3003 3012 3034 3058", "poses_and_their_eV_above_it_on_the_structures_mesh": [["N to 1 Si; Si to 2 Ni and 2 Si", 0.0], ["N to 1 Si; Si to 2 Ni and 2 Si", 0.05], ["N to 1 Ni; Si to 2 Ni and 2 Si", 0.08], ["Si to 2 Ni and 2 Si", 0.23], ["N to 1 Si; Si to 1 Ni and 2 Si", 0.33]], "structure_Å": "C1 0.00 0.00 4.21; H2 -0.44 -0.67 4.97; H3 0.20 0.97 4.68; H4 -0.73 0.15 3.40; C5 1.30 -0.58 3.66; H6 2.01 -0.72 4.49; C7 1.00 -1.94 3.02; H8 0.17 -1.85 2.31; H9 0.67 -2.59 3.85; N10 2.12 -2.67 2.30; C11 3.47 -2.30 2.78; H12 3.57 -2.54 3.86; H13 4.21 -2.90 2.22; H14 3.67 -1.24 2.61; C15 1.91 -4.12 2.56; H16 2.66 -4.70 2.00; H17 2.03 -4.32 3.63; H18 0.91 -4.42 2.22; O19 1.93 0.37 2.80; Si20 1.86 0.59 1.16; Si(s) 1.80 -2.37 0.16; Si(s) 3.97 0.38 0.06; Si(s) 2.08 2.84 0.07; Ni(s) -0.06 1.85 0.02; Ni(s) 0.43 -0.61 -0.09"}, "run_times": ["a search for a fragment's poses with the learned potential PET-MAD (100 atoms): 945 s on 16 vCPUs (AMD EPYC).", "relaxations with a learned potential, and not DFT (100 atoms): 38 s on one shared H100.", "rev-vdW-DF2 relaxation of a slab, 6 runs (80 to 100 atoms): 40 to 252 s each on 16 vCPUs (AMD EPYC, Intel Xeon).", "rev-vdW-DF2 single point on a slab, with a search for lower electronic states, 3 runs (80 to 100 atoms): 38 to 582 s each on 16 vCPUs (Intel Xeon).", "r²SCAN+rVV10 single point on a slab, with a search for lower electronic states, 2 runs (80 to 100 atoms): 227 to 477 s each on 16 vCPUs (Intel Xeon).", "optB88-vdW single point on a slab, with a search for lower electronic states, 2 runs (80 to 100 atoms): 35 to 62 s each on 16 vCPUs (AMD EPYC).", "RPBE single point on a slab, with a search for lower electronic states, 2 runs (80 to 100 atoms): 28 to 52 s each on 16 vCPUs (AMD EPYC, Intel Xeon).", "rev-vdW-DF2 force constants of an adsorbate by finite differences in the DFT code, 4 runs (100 atoms): 601 to 1,571 s each on 16 vCPUs (AMD EPYC, Intel Xeon)."]}